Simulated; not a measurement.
{"guest": "Ag", "face": "Cu(111)", "about": "Ag in place of Cu, from the face inwards. That bears on whether it gathers at the face of a growing film of Cu, or is buried in it.", "method": "Plane-wave PAW DFT in VASP 6.6.1, with its usual datasets at 450 eV. rev-vdW-DF2 made the structures, from the proposals of the learned potential PET-MAD. RPBE, BEEF-vdW and r²SCAN+rVV10 are single points on those, with all lengths scaled to each one's own lattice. The face is an ideal one, in a small cell with no other defect, and energies are electronic unless they say otherwise. The slab is Cu54, 10.4 Å thick with its lowest 18 atoms held, in a cell of 0.51 nm² by 23.9 Å. Its k-mesh is 3×3 for structures and 7×7 for energies, which are extrapolated from a Gaussian smearing of 0.2 eV, and have a dipole correction. The slab's runs have no spin, and each state was tested for a magnet from one start in rev-vdW-DF2. Against rev-vdW-DF2's, lengths are +2.0% in RPBE, +1.6% in BEEF-vdW, -1.0% in r²SCAN+rVV10. The guest is counted from solid Ag, and the atom that it replaces from solid Cu.", "search": "One Cu atom was replaced in each of 3 of its planes. At each site, PET-MAD relaxed 32 starts up to 1.5 Å off the site, and DFT the lowest one or two that stayed within 2.4 Å of it and left the other atoms on theirs. Any structure in which whole planes of the film had slid was set aside, even if lower, since these values are for the unfaulted film. The guest may be lower between the atoms, on top of the face, or where a neighbour has filled the site, none of which is sought here, and nor is any barrier.", "known_errors": ["Our check against measurements, mostly quoted ones, had only lone atoms in pure metals, with no halogen and only two on a lattice site. It added the interstitials' zero-point energies. For the deepest H's energy against the enthalpy of solution in the bulk, in 14 cases (H), rev-vdW-DF2 was off by a mean 0.11 eV (24% of their mean size), and by 21% in the changes between them, which met our mark. The first figure is 42% in RPBE, 52% in BEEF-vdW and 23% in r²SCAN+rVV10. For the face's state against the deepest, beside the enthalpy of segregation, in 15 cases (C, S, Si and H), rev-vdW-DF2 was off by a mean 0.29 eV (23% of their mean size), and by 56% in the changes between them, which missed our mark. The first figure is 25% in RPBE, 25% in BEEF-vdW and 30% in r²SCAN+rVV10. Those on a lattice site were off by 0.70 eV (50%) and 0.75 eV (79%), against measurements that we had marked beforehand as weak.", "In random samples, the differences between a case's states and tops moved by a mean 0.01 eV (1% of their mean size) and at most 0.10 eV, in 174 cases, with two more k-points each way in rev-vdW-DF2. Lone atoms' formation energies then moved by a mean 0.01 eV (1% of their mean size) and at most 0.14 eV, in 171 cases. The Bader charges' grid wasn't tested.", "Our DFT code, a second code with its own datasets, differed on the energies between states and tops by a mean 0.02 eV (1% of their mean size) and at most 0.14 eV, in 122 cases, and in r²SCAN+rVV10 by a mean 0.02 eV (1% of their mean size) and at most 0.15 eV, in 122 cases. It didn't repeat the formation energies.", "On lattice sites, a larger slab moved those differences in rev-vdW-DF2 by a mean 0.11 eV (13% of their mean size) and at most 0.53 eV, in 18 cases, and the formation energies by a mean 0.09 eV (5% of their mean size) and at most 0.59 eV, in 20 cases.", "Between the atoms, a larger slab moved those differences in rev-vdW-DF2 by a mean 0.08 eV (4% of their mean size) and at most 0.37 eV, in 9 cases, and the formation energies by a mean 0.05 eV (4% of their mean size) and at most 0.20 eV, in 9 cases.", "With three times the starts, on the same potential, 1 of 119 states and 1 of 15 tops were new or over 0.05 eV lower."], "sites": [{"site_under_the_outermost_atoms_Å": 0.0, "the_guest_lies": "in the site", "formation_energy_eV": {"rev-vdW-DF2": -0.03, "RPBE": -0.04, "BEEF-vdW": 0.0, "r²SCAN+rVV10": -0.02, "range": "0.04 eV, of values near zero", "signs": "too near zero to tell"}, "energy_over_that_at_4.1_Å_eV": {"rev-vdW-DF2": -0.47, "RPBE": -0.49, "BEEF-vdW": -0.47, "r²SCAN+rVV10": -0.56, "range": "0.09 eV, 18% of their mean size", "signs": "agree"}, "in_rev-vdW-DF2": {"move_off_the_site_Å": 0.31, "height_over_the_clean_face's_outermost_atoms_Å": 0.31, "nearest_neighbours_Å": {"Cu": [2.61, 2.61, 2.61, 2.61, 2.61, 2.61, 2.77, 2.77, 2.77]}, "bader_charge_e": -0.14, "largest_move_of_a_film_atom_Å": 0.05, "it_and_its_neighbours_Å": "Ag 0.00 0.00 0.31; Cu -1.30 2.24 0.01; Cu 1.30 -2.24 0.01; Cu 1.30 2.24 0.01; Cu -1.30 -2.24 0.01; Cu 2.59 0.00 0.01; Cu -2.59 0.00 0.01; Cu -1.27 0.74 -2.04; Cu 0.00 -1.47 -2.04; Cu 1.27 0.74 -2.04"}}, {"site_under_the_outermost_atoms_Å": 2.1, "the_guest_lies": "in the site", "formation_energy_eV": {"rev-vdW-DF2": 0.45, "RPBE": 0.45, "BEEF-vdW": 0.48, "r²SCAN+rVV10": 0.55, "range": "0.10 eV, 21% of their mean size", "signs": "agree"}, "energy_over_that_at_4.1_Å_eV": {"rev-vdW-DF2": 0.0, "RPBE": 0.0, "BEEF-vdW": 0.0, "r²SCAN+rVV10": 0.01, "range": "0.01 eV, of values near zero", "signs": "too near zero to tell"}, "in_rev-vdW-DF2": {"move_off_the_site_Å": 0.04, "height_over_the_clean_face's_outermost_atoms_Å": -2.02, "nearest_neighbours_Å": {"Cu": [2.59, 2.59, 2.59, 2.59, 2.59, 2.59, 2.61, 2.61, 2.61, 2.63, 2.63, 2.63]}, "bader_charge_e": -0.16, "largest_move_of_a_film_atom_Å": 0.12, "it_and_its_neighbours_Å": "Ag 0.00 0.00 -2.02; Cu -1.30 -2.24 -2.03; Cu 1.30 -2.24 -2.03; Cu -1.29 2.24 -2.03; Cu 1.29 2.24 -2.03; Cu -2.59 0.00 -2.03; Cu 2.59 0.00 -2.03; Cu -1.30 -0.75 0.11; Cu 0.00 1.51 0.11; Cu 1.31 -0.75 0.11; Cu 0.00 -1.50 -4.18; Cu -1.30 0.75 -4.18; Cu 1.30 0.75 -4.18"}}, {"site_under_the_outermost_atoms_Å": 4.1, "the_guest_lies": "in the site", "formation_energy_eV": {"rev-vdW-DF2": 0.44, "RPBE": 0.45, "BEEF-vdW": 0.47, "r²SCAN+rVV10": 0.54, "range": "0.10 eV, 21% of their mean size", "signs": "agree"}, "in_rev-vdW-DF2": {"move_off_the_site_Å": 0.05, "height_over_the_clean_face's_outermost_atoms_Å": -4.1, "nearest_neighbours_Å": {"Cu": [2.59, 2.59, 2.59, 2.59, 2.59, 2.59, 2.62, 2.62, 2.62, 2.62, 2.62, 2.63]}, "bader_charge_e": -0.18, "largest_move_of_a_film_atom_Å": 0.12, "it_and_its_neighbours_Å": "Ag 0.00 0.00 -4.10; Cu -1.29 2.25 -4.11; Cu 1.30 2.25 -4.11; Cu -2.59 0.00 -4.11; Cu -1.30 -2.25 -4.11; Cu 2.59 0.00 -4.11; Cu 1.30 -2.24 -4.11; Cu 0.00 1.50 -1.95; Cu -1.30 -0.75 -1.95; Cu 1.30 -0.75 -1.95; Cu -1.30 0.75 -6.25; Cu 0.00 -1.50 -6.25; Cu 1.30 0.75 -6.25"}}], "run_times": ["rev-vdW-DF2 single points on a crystal at several volumes in VASP, 2 runs (1 atoms): 347 to 406 s each on 16 vCPUs (AMD EPYC).", "RPBE single points on a crystal at several volumes in VASP, 2 runs (1 atoms): 24 to 27 s each on 16 vCPUs (AMD EPYC).", "BEEF-vdW single points on a crystal at several volumes in VASP, 2 runs (1 atoms): 333 to 414 s each on 16 vCPUs (AMD EPYC).", "r²SCAN+rVV10 single points on a crystal at several volumes in VASP, 2 runs (1 atoms): 81 to 118 s each on 16 vCPUs (AMD EPYC).", "a search with the learned potential PET-MAD, 4 runs (54 atoms): 42 to 54 s each on 16 vCPUs (AMD EPYC, Intel Xeon).", "rev-vdW-DF2 relaxation of a slab in VASP, with the learned potential PET-MAD choosing the steps, 5 runs (54 atoms): 520 to 675 s each on 16 vCPUs (AMD EPYC).", "rev-vdW-DF2 single point on a slab in VASP, with Bader's charges by critic2, 4 runs (54 atoms): 702 to 1,039 s each on 16 vCPUs (AMD EPYC).", "RPBE, BEEF-vdW and r²SCAN+rVV10 single points on a slab in VASP, 4 runs (54 atoms): 5,012 to 8,443 s each on 16 vCPUs (AMD EPYC, Intel Xeon).", "rev-vdW-DF2 test for spin in VASP, 4 runs (54 atoms): 689 to 1,343 s each on 16 vCPUs (AMD EPYC)."]}